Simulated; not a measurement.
{"formula": "Ca3Nb4O12F2", "space_group": "R-3m", "property": "Bader charges", "method": {"name": "r²SCAN, with Bader's analysis of the density", "program": "our DFT code", "known_error": "In our tests on over 100 crystals, our DFT code's and VASP's mean charges of an element differed by 0.01 e in the median, and by about 0.3 e at most, in perchlorates, where our DFT code's match a calculation with all the electrons."}, "notes": ["Sites are numbered by element in the order of the structure's list, and are given only where an element's atoms differ by 0.05 e or more.", "A Bader charge is not an oxidation state: in a salt it's usually smaller, and in an alloy it also counts how the atoms share the space.", "Our own script averages the atoms' charges, and gives any maximum of the density on a bond between two like atoms of a non-metal or metalloid to those atoms.", "The remaining notes are on the crystal's structure and ground state.", "In a wide-gap oxide of Ti, V, Nb, Ta, Mo or W, the gap in r²SCAN is typically 0 to 15% below the measured edge of absorption, by our tests."], "structure": {"cell": {"a": 7.425, "c": 17.81}, "sites": [["Ca", "9d", 0.5, 0, 0.5], ["Nb", "3b", 0, 0, 0.5], ["Nb", "9e", 0.5, 0, 0], ["O", "18h", 0.1234, 0.8766, 0.6913], ["O", "18h", 0.1304, 0.8696, 0.4417], ["F", "6c", 0, 0, 0.1379]], "relaxed_in": "r²SCAN", "starting_structure": "a calculated one from the Materials Project"}, "values": {"mean_charges_e": {"Ca": 1.68, "Nb": 2.93, "O": -1.26, "F": -0.83}, "charges_of_unlike_sites_e": {"O1": -1.23, "O2": -1.28}, "mean_basin_volumes_Å3": {"Ca": 12.2, "Nb": 8.8, "O": 14.6, "F": 16.6}}, "ground_state": {"method": "r²SCAN", "program": "our DFT code", "energy_above_hull_meV_per_atom": 39, "magnetic_order": "none"}, "notes_on_the_results": {"notes": ["The remaining notes are on the crystal's structure and ground state.", "Another structure of this formula, in space group P4_332, lies 17 meV per atom below the crystal."]}, "run_times": {"this_property": ["Our DFT code, r²SCAN single point with Bader charges (21 atoms, 5×5×5 k-mesh): 20 s on 4 vCPUs (AMD EPYC)."]}}